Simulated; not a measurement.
{"formula": "Cs2NaPbF6", "space_group": "Fm-3m", "property": "relaxed structure and formation energy", "method": {"name": "r²SCAN", "program": "dft", "known_error": "On oxides and halides in our tests, it missed measured formation enthalpies by 0.07 eV per atom and volumes by 1% on average. Its competing phases and elements may have used any of our builds. Put on one zero, their energies agreed within 0.13 meV per atom in nine of ten, but about one magnetic run in fifty ended in another state."}, "notes": ["A learned potential took the relaxation's first steps, and DFT finished it. No distortion of lower symmetry was looked for, except any that an order of spins or orbitals brings, so the crystal may be unstable against one.", "The values with spin–orbit coupling rest on a further run, with no atom moved and the spins started along c. All the others leave it out. In our tests on four compounds of Pb, formation energies lay 0.12 eV per atom below measured enthalpies on average without the coupling, and 0.03 below with it.", "The hull is built from a list of measured and predicted phases of these elements, in the same method. Most of those were relaxed by a learned potential and then loosely by DFT, which in a few left the potential's cell as it was.", "Without spin–orbit coupling, which lowers free atoms of Tl, Pb, Bi and Po, the cohesive energy is too high.", "The formation energy is relative to bcc Cs, bcc Na, fcc Pb and F₂ molecules.", "Our list of phases has no other structure of this formula, so none was compared.", "The relaxed crystal is itself among the listed phases, one from the Materials Project.", "Its gap is called direct or indirect in the zone of the magnetic cell, which is twice as large as the crystal's primitive cell and folds its bands.", "r²SCAN can choose the wrong magnetic order, or give one to a crystal that really has none."], "caution": "Some of these results are doubtful; see the notes after them.", "structure": {"cell": {"a": 9.108}, "sites": [["Cs", "8c", 0.25, 0.25, 0.25], ["Na", "4a", 0, 0, 0], ["Pb", "4b", 0.5, 0.5, 0.5], ["F", "24e", 0.2533, 0, 0]], "relaxed_in": "r²SCAN", "before_relaxation": {"source": "a calculated one from the Materials Project", "space_group": "Fm-3m", "cell": {"a": 9.312}, "sites": [["Cs", "8c", 0.25, 0.25, 0.25], ["Na", "4a", 0, 0, 0], ["Pb", "4b", 0.5, 0.5, 0.5], ["F", "24e", 0.2549, 0, 0]]}}, "values": {"formation_energy_eV_per_atom": -2.725, "energy_above_hull_meV_per_atom": 23, "cohesive_energy_eV_per_atom": 3.78, "band_gap_eV": 0.39, "gap_is_direct": false, "least_direct_gap_eV": 0.66, "density_g_per_cm3": 5.36, "volume_Å3_per_atom": 18.89, "magnetic_order": "antiferromagnetic", "kind_of_order_is_decided_in_this_method": true, "net_moment_μB_per_formula_unit": 0.0, "formation_energy_with_spin_orbit_eV_per_atom": -2.692, "band_gap_with_spin_orbit_eV": 0.39, "dimensions_of_bonding": 3, "is_polar": false, "nearest_neighbours_Å": {"Pb–F": 2.25, "Na–F": 2.31, "Cs–F": 3.22}, "neighbours": {"Cs": "12 F at 3.22 Å [CsF₁₂ cuboctahedron]", "Na": "6 F at 2.31 Å [NaF₆ octahedron]", "Pb": "6 F at 2.25 Å [PbF₆ octahedron]", "F": "1 Pb at 2.25 Å, 1 Na at 2.31 Å and 4 Cs at 3.22 Å"}, "shortest_distances_of_other_pairs_Å": {"Cs–Na": 3.94, "Cs–Pb": 3.94}, "lowest_mixture_of_other_formulas": [{"formula": "Cs2PbF6", "space_group": "P-3m1", "share_of_atoms": 0.45, "formation_energy_eV_per_atom": -2.656, "structure_is_by_analogy": true}, {"formula": "CsPbF3", "space_group": "Pnma", "share_of_atoms": 0.25, "formation_energy_eV_per_atom": -2.709, "structure_is_by_analogy": true}, {"formula": "NaF", "space_group": "Fm-3m", "share_of_atoms": 0.2, "formation_energy_eV_per_atom": -2.951, "structure_is_from": "the Materials Project"}, {"formula": "CsF", "space_group": "Fm-3m", "share_of_atoms": 0.1, "formation_energy_eV_per_atom": -2.856, "structure_is_from": "the Materials Project"}], "energy_above_that_mixture_meV_per_atom": 23}, "notes_on_the_results": {"notes": ["Through its 6 F, Na shares corners with 6 Pb. Through its 6 F, Pb shares corners with 6 Na. That count leaves out Cs.", "Spin–orbit coupling changes the gap by at most a third, and on average narrows the direct gaps by under a third of the least one, so the bands are taken not to be inverted by it.", "In r²SCAN, a gap as narrow as this crystal's is often half the real one, or less.", "By the formula's charges, its Pb has a partly filled s shell, so in the real crystal those ions may split into two valences, and have no moments. In our tests the lowest forms of BaBiO₃, SrBiO₃ and BiO₂ had two Bi sites and no moments."]}, "run_times": {"relaxation_and_ground_state": ["r²SCAN single point, 7 runs: from 3 s (10 atoms, 5×5×5 k-mesh, light settings) to 15 s (20 atoms, 64 k-points, spin-polarised, light settings) on 4 vCPUs, summing to 56 s.", "r²SCAN single point (20 atoms, 256 k-points, spin-polarised): 21 s on 16 vCPUs (Intel Xeon).", "r²SCAN relaxation (10 atoms, 6×6×6 k-mesh, spin-polarised, 5 steps): 10 s on 16 vCPUs (Intel Xeon).", "r²SCAN single point with band energies, 4 runs (20 atoms, spin-polarised): from 11 s (36 k-points, bands at 12 k-points) to 44 s (256 k-points, bands at 58 k-points) on 16 vCPUs (Intel Xeon), summing to 94 s.", "r²SCAN+SOC single point with band energies, 2 runs (20 atoms, 36 k-points): 15 s (with a search for the band edges over many further k-points) and 27 s (bands at 12 k-points) on 16 vCPUs.", "Together these used 48 vCPU-minutes."]}}